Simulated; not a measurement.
{"formula": "AgAuSb4", "space_group": "P2/m", "property": "electric field gradients and quadrupole couplings", "method": {"name": "r²SCAN+rVV10", "program": "dft", "known_error": "These runs use's own PAW data, which differ from the ground state's."}, "notes": ["The gradients are for atoms at rest. Vzz is the tensor's principal value of largest size. A coupling is the size of eQVzz/h, for the isotope's tabulated quadrupole moment Q (Stone, IAEA, INDC(NDS)-0833, 2021). A site's number counts its element's sites in the structure's order.", "Spin–orbit coupling is left out, which can move the gradients at and beside Au and Sb. In our tests it moved some heavy elements' by next to nothing, and Bi's in Bi₂Se₃ by over half."], "caution": "Some of these results are doubtful; see the notes after them.", "structure": {"cell": {"a": 5.114, "b": 4.101, "c": 7.087, "beta": 89.99}, "sites": [["Ag", "1a", 0, 0, 0], ["Au", "1f", 0, 0.5, 0.5], ["Sb", "2m", 0.3175, 0, 0.6632], ["Sb", "2n", 0.3171, 0.5, 0.1722]], "relaxed_in": "r²SCAN+rVV10", "starting_structure": "a calculated one from the Open Quantum Materials Database"}, "values": {"sites": {"Ag": {"Vzz_1e21_V_per_m2": 0.67, "asymmetry": 0.95}, "Au": {"Vzz_1e21_V_per_m2": -3.6, "asymmetry": 0.11, "Vzz_axis": "at 15° to its shortest bond (to Sb)", "isotope": "197Au", "quadrupole_coupling_size_MHz": 47.6, "highest_NQR_line_MHz": 23.9}, "Sb1": {"Vzz_1e21_V_per_m2": -3.96, "asymmetry": 0.44, "isotope": "121Sb", "quadrupole_coupling_size_MHz": 52.0, "highest_NQR_line_MHz": 15.0}, "Sb2": {"Vzz_1e21_V_per_m2": 4.36, "asymmetry": 0.1, "isotope": "121Sb", "quadrupole_coupling_size_MHz": 57.2, "highest_NQR_line_MHz": 17.1}}}, "ground_state": {"method": "r²SCAN+rVV10", "program": "dft", "energy_above_hull_meV_per_atom": 87, "magnetic_order": "none"}, "notes_on_the_results": {"notes": ["At Au, a coarser mesh of k-points changes the gradient by 6%.", "By Löwdin's projections in the DFT code, Au's d orbitals hold 9.63 electrons, and dxy + dx²−y² − (dxz + dyz)/2 − dz² is +0.01, with z along the axis of Vzz. These counts move charge from anions to cations, so they compare only between sites with like neighbours, and to about 0.03 electron. A positive imbalance makes Vzz more positive, but uneven p orbitals, which aren't counted, often outweigh it.", "The gradient at Au is less sure than the known error says. Those of linear gold(I) were 11 to 38% too small, and those of square-planar gold(III) up to 1.9 mm/s off, most of all where the measured one is near zero.", "At Ag, Sb1 and Sb2, a coarser mesh of k-points may change the gradient by up to a quarter, or by 0.04 × 10²¹ V/m² where it is small.", "Where the asymmetry is near 1, Vzz's sign and axis say little."]}, "run_times": {"this_property": ["r²SCAN+rVV10 single point with electric field gradients (6 atoms, 2,560 k-points): 79 s on 16 vCPUs (Intel Xeon).", "r²SCAN+rVV10 single point with electric field gradients on a coarser k-mesh as a check (6 atoms, 1,300 k-points): 48 s on 4 vCPUs (Intel Xeon).", "r²SCAN+rVV10 single point (6 atoms, 560 k-points): 10 s on 16 vCPUs (AMD EPYC).", "Together these used 27 vCPU-minutes."]}}